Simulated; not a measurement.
{"formula": "ScAuSn", "space_group": "F-43m", "property": "dielectric response", "method": {"name": "r²SCAN perturbation theory, at 0 K", "program": "dft"}, "notes": ["The indices and the reflectance, at normal incidence, hold well below the gap and above the vibrations, and the polarisability is by Clausius and Mossotti's relation.", "The listed frequencies are harmonic, at Γ and transverse, with each degenerate set given once. Stability away from Γ wasn't calculated.", "The static permittivity is for a cell that keeps its shape, so it leaves out any part from a piezoelectric strain.", "The remaining notes are on the crystal's structure and ground state.", "In an intermetallic compound, boride, carbide or silicide of a transition metal, the gap in r²SCAN can be too wide as well as too narrow.", "With spin–orbit coupling a gap in r²SCAN is usually too narrow, so it needn't be nearer the real one than the gap without."], "caution": "Some of these results are doubtful; see the notes after them.", "structure": {"cell": {"a": 6.464}, "sites": [["Sc", "4a", 0, 0, 0], ["Au", "4c", 0.25, 0.25, 0.25], ["Sn", "4b", 0.5, 0.5, 0.5]], "relaxed_in": "r²SCAN", "starting_structure": "a measured one from the Crystallography Open Database"}, "values": {"static_permittivity": 19.9, "electronic_permittivity": 18.2, "ionic_permittivity": 1.65, "refractive_index": 4.27, "principal_refractive_indices": [4.267, 4.267, 4.267], "birefringence": 0.0, "reflectance_below_the_gap": 0.385, "electronic_polarisability_Å3_per_formula_unit": 13.7, "static_permittivity_tensor": [[19.9, 0, 0], [0, 19.9, 0], [0, 0, 19.9]], "electronic_permittivity_tensor": [[18.2, 0, 0], [0, 18.2, 0], [0, 0, 18.2]], "born_charges_e": [{"site": "Sc", "mean": 1.54}, {"site": "Au", "mean": -2.12}, {"site": "Sn", "mean": 0.59}], "infrared_active_frequencies_cm-1": [150, 207], "permittivity_that_each_adds": [0.66, 0.99], "other_optical_frequencies_cm-1": [], "highest_polar_longitudinal_frequency_cm-1": 212}, "ground_state": {"method": "r²SCAN", "program": "dft", "energy_above_hull_meV_per_atom": 0, "magnetic_order": "none"}, "notes_on_the_results": {"notes": ["The k-mesh may be coarse for the vibrations. It wasn't refined further, since a small error in their forces would change the static permittivity by under 4%.", "The least direct gap is only 1.44 eV in r²SCAN, whose gaps are usually too narrow, so the electronic permittivity and the figures that follow from it may be too large. In our tests r²SCAN's ε∞ was 7% above measurement in GaAs, but 29% in Cu₂O, whose band edge has d states.", "Of the 1.65 that the ions add to the mean permittivity, 0.99 comes from the vibration at 207 cm⁻¹ (kinetic energy 87% Sc) and 0.66 from that at 150 cm⁻¹ (61% Sn and 39% Au). The polar vibrations' mean frequency, weighted by what each adds and taken over inverse squares, is 177 cm⁻¹.", "The lowest optical vibration's kinetic energy is 61% Sn and 39% Au, and the highest one's 87% Sc.", "Spin–orbit coupling more than halves the gap in r²SCAN, so these values, which leave it out, may be far off.", "With so narrow a gap the electronic permittivity can be far off."], "on_the_method": {"known_error": "In our tests against measurements, in r²SCAN, electronic permittivities over 5, in transition metals' compounds, were typically 16% too high (12 crystals), and static ones under 20 in those compounds were 13% off (10, mostly measured at room temperature)."}}, "run_times": {"this_property": ["r²SCAN DFPT Γ-point phonons, permittivity and Born charges with their ground state (3 atoms, 7×7×7 k-mesh, 7×7×7 k-mesh for the density and further k-points of its own for the field's response): 19 s on 4 vCPUs (AMD EPYC)."]}}